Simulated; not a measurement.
{"formula": "CrMn2CoN", "space_group": "P4/mmm", "property": "plasma frequency and Fermi velocity", "method": {"name": "r²SCAN", "program": "The DFT code and BoltzTraP2 26.3.1", "known_error": "In our tests on 28 metals, its plasma frequencies missed the measured ones by 13% in the median and were mostly too high, most of all in the magnets Fe and FeSn, at 1.7 and 2.6 times the measured."}, "notes": ["BoltzTraP2 interpolated the bands from 308 irreducible k-points. The sums over the Fermi surface are at 300 K, without spin–orbit coupling. The plasma frequency is Drude's, unscreened. All electrons are taken to have one mean free path λ, which isn't calculated. Correlations that make electrons heavier are left out.", "These are the figures of the magnetic order that is given, and can change much with that order.", "The remaining notes are on the crystal's structure and ground state.", "r²SCAN can give a metal moments that are too large, or that the real one lacks, and can choose the wrong order.", "r²SCAN's large moments on Mn made several metals' volumes over 5% too large in our tests."], "values": {"plasma_frequency_eV": 3.53, "rms_fermi_velocity_1e5_m_per_s": 3.34, "resistivity_times_mean_free_path_1e-16_ohm_m2": 15.4, "lowest_plasma_frequency_eV": 2.86, "highest_plasma_frequency_eV": 3.83, "resistivity_times_mean_free_path_along_best_axis_1e-16_ohm_m2": 13.4, "resistivity_times_mean_free_path_along_worst_axis_1e-16_ohm_m2": 22.3, "spin_polarisation_of_current_percent": 29}, "structure": {"cell": {"a": 3.951, "c": 3.882}, "sites": [["Cr", "1a", 0, 0, 0], ["Mn", "2e", 0, 0.5, 0.5], ["Co", "1c", 0.5, 0.5, 0], ["N", "1b", 0, 0, 0.5]], "relaxed_in": "r²SCAN", "starting_structure": "a calculated one from the Alexandria database"}, "ground_state": {"method": "r²SCAN", "program": "dft", "energy_above_hull_meV_per_atom": 223, "magnetic_order": "ferrimagnetic"}, "notes_on_the_results": {"notes": ["The plasma frequency is 3.83 eV in the ab plane and 2.86 along c, with a root mean square of 3.53.", "The resistivity times λ is 13.4 × 10⁻¹⁶ Ω m² in the ab plane and 22.3 along c, with a harmonic mean of 15.4.", "The mean plasma frequency is 2.84 eV for the majority spin and 2.10 eV for the minority spin, which add in squares. In these sums the two spins have 0.17 and 0.35 states per eV and atom, with root-mean-square velocities of 4.66 and 2.44 × 10⁵ m/s. With one relaxation time, the current's spin polarisation is 29%, in favour of the majority spin."]}, "run_times": {"this_property": ["r²SCAN single point with band energies (5 atoms, 1,458 k-points, bands at 128 k-points, spin-polarised): 39 s on 4 vCPUs (Intel Xeon).", "r²SCAN single point with band energies, 2 runs (5 atoms, 1,458 k-points, spin-polarised): 17 s (bands at 320 k-points) and 18 s (bands at 308 k-points) on 16 vCPUs (Intel Xeon).", "BoltzTraP2, band interpolation and Boltzmann transport, 2 runs (5 atoms, 7 bands): 5 s (128 irreducible k-points) and 6 s (308 irreducible k-points) on 4 vCPUs (Intel Xeon).", "Together these used 13 vCPU-minutes."]}}